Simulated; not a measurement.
{"formula": "C10H22CoN4O16P4", "space_group": "P-1", "property": "refractive index and optical absorption", "method": {"name": "r²SCAN+U+rVV10 by independent particles, moved to HSE06's gap, without excitons, local fields, phonons or spin–orbit coupling", "program": "dft", "known_error": "We have no test on magnets, and in our tests on 54 other crystals with direct gaps over 1.2 eV, it missed the refractive index measured below the gap by 3% on average."}, "notes": ["In a magnet one shift for all transitions is crude, and those within an ion's own shell, which colour many such crystals, are missing.", "The onsets share the error of HSE06's gap. In our tests on 44 magnetic insulators of 3d metals, HSE06 missed the measured gap, mostly an edge of absorption, by 0.7 eV on average, and was usually too wide.", "Coordinates of k are in the reciprocal axes of the conventional cell.", "The remaining notes are on the crystal's structure and ground state.", "In our tests on oxides, the gap in r²SCAN with a U missed measured ones by 0.5 eV on average, and was about as often too wide as too narrow.", "r²SCAN+U+rVV10 can choose the wrong magnetic order, or give one to a crystal that really has none."], "caution": "The crystal's structure or ground state is in some doubt; see the notes after the results.", "structure": {"cell": {"a": 7.212, "b": 8.509, "c": 9.506, "alpha": 105.54, "beta": 109.97, "gamma": 97.39}, "sites": [["N", "2i", 0.1518, 0.9159, 0.411], ["N", "2i", 0.2478, 0.8458, 0.6217], ["H", "2i", 0.008, 0.626, 0.5419], ["H", "2i", 0.0167, 0.6818, 0.9828], ["H", "2i", 0.1104, 0.2904, 0.7334], ["H", "2i", 0.1502, 0.9848, 0.3352], ["H", "2i", 0.2491, 0.7642, 0.0344], ["H", "2i", 0.2665, 0.8195, 0.834], ["H", "2i", 0.3206, 0.5399, 0.3856], ["H", "2i", 0.3515, 0.5344, 0.0339], ["H", "2i", 0.3907, 0.4542, 0.6428], ["H", "2i", 0.416, 0.071, 0.6162], ["H", "2i", 0.4762, 0.9618, 0.8447], ["Co", "1a", 0, 0, 0], ["C", "2i", 0.0147, 0.7706, 0.3795], ["C", "2i", 0.074, 0.7269, 0.5128], ["C", "2i", 0.2917, 0.9601, 0.5579], ["C", "2i", 0.3701, 0.8394, 0.7763], ["C", "2i", 0.4845, 0.6992, 0.7707], ["P", "2i", 0.3424, 0.2829, 0.333], ["P", "2i", 0.3748, 0.2738, 0.0169], ["O", "2i", 0.1161, 0.788, 0.0242], ["O", "2i", 0.186, 0.1172, 0.2409], ["O", "2i", 0.2185, 0.1091, 0.9383], ["O", "2i", 0.2269, 0.4272, 0.3182], ["O", "2i", 0.2635, 0.4214, 0.0161], ["O", "2i", 0.3381, 0.5415, 0.6971], ["O", "2i", 0.4664, 0.3079, 0.505], ["O", "2i", 0.4698, 0.7078, 0.0558]], "relaxed_in": "r²SCAN+U+rVV10 (U = 2.3 eV on Co)", "starting_structure": "a measured one from the Crystallography Open Database"}, "values": {"refractive_index_at_long_wavelengths": 1.65, "electronic_permittivity": 2.72, "refractive_index_at_589_nm": 1.67, "refractive_index_at_589_nm_by_polarisation": {"at 36° from a": 1.58, "at 30° from c": 1.7, "at 47° from b": 1.72}, "birefringence_at_long_wavelengths": 0.135, "birefringence_at_589_nm": 0.143, "abbe_number": 52, "onset_of_direct_absorption_at_1_per_μm_eV": 5.83, "onset_above_band_gap_eV": 0.75, "onset_of_direct_absorption_at_10_per_μm_eV": 5.91, "direct_absorption_at_589_nm_per_μm": 0, "efficiency_of_an_ideal_solar_cell_0.5_μm_thick_by_direct_absorption_percent": 0.0}, "ground_state": {"method": "r²SCAN+U+rVV10", "program": "dft", "energy_above_hull_meV_per_atom": 194, "magnetic_order": "ferromagnetic", "kind_of_order_is_decided_in_this_method": false}, "notes_on_the_results": {"notes": ["Every transition is moved up by 1.10 eV, which makes the least direct gap 5.09 eV, as in HSE06. That is also its band gap, to within 0.02 eV.", "The transition across r²SCAN+U+rVV10's least direct gap, at the zone-boundary point k = (0, 0, 0.5), is forbidden or nearly so: its Kane energy 2|p|²/m is under 0.01 eV. The first transition at that point whose mean Kane energy is 1 eV or more lies 1.33 eV higher.", "Direct absorption that is under 1 per μm, but can still matter in a thick piece, begins at the least direct gap of 5.09 eV.", "Some polarisation reaches 1 per μm at 5.81 eV, and at 6.45 eV all of them do, a spread of 0.64 eV. The first polarisation lies at 32° from b and the last at 30° from c, 85° apart.", "Up to 12 eV, the mean ε₂, smoothed by 0.1 eV, has peaks of 0.98 at 6.5 eV, 1.6 at 7.1 eV and 1.3 at 8.2 eV.", "The remaining notes are on the crystal's structure and ground state.", "The magnetic order is undecided, since the lowest states are too close to rank with confidence. The spins lie 7.2 Å or more apart and hardly couple, so they would be paramagnetic at all but the lowest temperatures."]}, "run_times": {"this_property": ["HSE06 single point with band energies (57 atoms, 12 k-points, bands at 7 k-points, spin-polarised): 61 s on 16 vCPUs (AMD EPYC).", "r²SCAN+U+rVV10 single point with independent-particle optics (57 atoms, 96 k-points, 244 bands, k·p interpolation between the k-points, spin-polarised): 4.7 min on 16 vCPUs (Intel Xeon).", "r²SCAN+U+rVV10 single point with independent-particle optics (57 atoms, 96 k-points, 1 k-point for the optics, 89 empty bands, spin-polarised): 2.9 min on 16 vCPUs (AMD EPYC).", "Together these used 2.3 vCPU-hours."]}}